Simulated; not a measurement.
{"formula": "ReBe2", "space_group": "P6_3/mmc", "property": "surface energy and work function", "of": {"face": "(1 0 -1 0)", "termination": "half a plane of Be, with 2 Be at 0.64 Å and Re2Be at 1.26 Å beneath it as cut"}, "method": {"name": "r²SCAN on a slab", "program": "dft", "known_error": "In our r²SCAN tests, work functions were 0.2 eV too low on average and up to 0.7 (37 faces of 16 crystals), and five elements' mean surface energies within 21% of measurement; compounds' are untested."}, "notes": ["The surface stress is rough: in our test on one face of a metal, it went from 0.8 to 1.9 N/m with the mesh and the thickness.", "The cut leaves half of one plane on each side, and a face that ends in a whole plane can have very different values.", "The slab is bare and stoichiometric. A learned potential (PET-OMat) chose its cut and starting positions, from which r²SCAN relaxed it. A reconstruction may have been missed, and no other thickness was tried.", "The values leave out spin–orbit coupling."], "structure": {"cell": {"a": 4.355, "c": 7.112}, "sites": [["Re", "4f", "1/3", "2/3", 0.0621], ["Be", "2a", 0, 0, 0], ["Be", "6h", 0.831, 0.662, 0.25]], "relaxed_in": "r²SCAN", "starting_structure": "a calculated one from the Materials Project", "slab": {"atoms": 72, "thickness_A": 11.3, "surface_cell": {"a": 7.11, "b": 8.71, "gamma": 90.0}}}, "values": {"surface_energy_J_per_m2": 3.14, "work_function_eV": 4.7, "tensile_surface_stress_averaged_over_directions_N_per_m": 2.2, "outer_atoms_move_out_from_slab_middle_A": {"Be": -0.12}}, "ground_state": {"method": "r²SCAN", "program": "dft", "energy_above_hull_meV_per_atom": 0, "magnetic_order": "none"}, "notes_on_the_results": {"notes": ["The cut breaks 45.2 Re–Be (2.55 Å), 32.3 Be–Be (2.19 to 2.21 Å) and 6.5 Re–Re (2.67 Å) bonds per nm², for the two new faces together.", "Another cut of this face gives 3.17 J/m², as the mean of its two sides."]}, "run_times": {"this_property": ["The learned potential PET-OMat, first guess at the structure, which DFT may not use (12 atoms): 6 s on 4 vCPUs (AMD EPYC).", "The learned potential PET-OMat, screening and relaxations of candidate slabs, 3 runs (at most 112 atoms): from 65 s (1 face) to 2.4 min (12 faces) on 16 vCPUs, summing to 4.8 min.", "r²SCAN relaxation in a fixed cell, 5 runs (cell with vacuum): from 18 s (24 atoms, 81 k-points, 6 steps) to 1.7 min (96 atoms, 25 k-points, 6 steps) on 16 vCPUs, summing to 5.1 min.", "r²SCAN single point, 7 runs: from 12 s (24 atoms, 169 k-points, cell with vacuum) to 2.1 min (96 atoms, 49 k-points, cell with vacuum) on 16 vCPUs, summing to 6.6 min.", "r²SCAN single point, 3 runs (12 atoms): from 21 s (1,690 k-points) to 2.0 min (1,820 k-points) on 4 vCPUs (Intel Xeon), summing to 3.7 min.", "Together these used 4.7 vCPU-hours.", "These runs were for 5 cuts of its faces together."]}}